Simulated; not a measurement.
{"formula": "Y2FeCoSi2", "space_group": "P-4m2", "property": "surface energy and work function", "of": {"face": "(1 0 3)", "terminations": ["Si, with Y at 0.18 Å, Fe (out of YFe) at 1.06 Å and Si at 1.92 Å beneath it as cut", "Si, with Y (out of YFe) at 0.18 Å, Co at 1.06 Å and Si at 1.92 Å beneath it as cut"]}, "method": {"name": "r²SCAN on a slab", "program": "dft", "known_error": "In our r²SCAN tests on four faces of Fe and Ni, work functions were 0.25 to 1.0 eV too low, and Fe's mean surface energy matched measurement; other magnets' are untested."}, "notes": ["The slab was started in the crystal's magnetic order, and no other was tried at the face.", "The surface stress is rough: in our test on one face of a metal, it went from 0.8 to 1.9 N/m with the mesh and the thickness.", "The moments are sizes, for each element's outermost atoms, however deep those lie. Each is within a sphere whose radius is about 0.4 of its atom's shortest bond, so a change in that bond at the face changes the value by that alone.", "The cut isn't flat, but goes round some atoms.", "The cut breaks 18.1 Y–Si (2.98 to 3.25 Å), 18.1 Y–Y (3.70 Å), 3.6 Fe–Co (2.84 Å), 1.8 Co–Si (2.34 Å), 1.8 Fe–Si (2.34 Å), 1.8 Y–Co (2.90 Å) and 1.8 Y–Fe (2.90 Å) bonds per nm², for the two new faces together.", "The slab's two sides differ, so its energy and stress are their means, and any pair of numbers is in the order of the terminations.", "The slab is bare and stoichiometric. A learned potential (PET-OMat) chose its cut and starting positions, from which r²SCAN relaxed it, with its middle held. A reconstruction may have been missed, and no other thickness was tried.", "The remaining notes are on the crystal's structure and ground state.", "r²SCAN puts the magnetic metals Cr, Fe and Co too low in energy beside many of their compounds, so one that has been made can seem unstable, most of all where that element is among its competing phases.", "r²SCAN can give a metal moments that are too large, or that the real one lacks, and can choose the wrong order."], "structure": {"cell": {"a": 4.023, "c": 6.545}, "sites": [["Y", "2g", 0, 0.5, 0.3194], ["Fe", "1a", 0, 0, 0], ["Co", "1b", 0.5, 0.5, 0], ["Si", "2g", 0, 0.5, 0.8163]], "relaxed_in": "r²SCAN", "starting_structure": "a calculated one from the Open Quantum Materials Database", "slab": {"atoms": 36, "thickness_A": 11.5, "surface_cell": {"a": 4.02, "b": 13.73, "gamma": 90.0}}}, "values": {"mean_surface_energy_J_per_m2": 1.42, "work_function_eV": [3.32, 3.25], "mean_tensile_surface_stress_averaged_over_directions_N_per_m": 0.6, "outer_atoms_move_out_from_slab_middle_A": [{"Si": -0.08}, {"Si": -0.15}], "moment_within_spheres_of_topmost_atoms_μB": [{"Fe": 2.07, "Co": 1.0}, {"Fe": 1.31, "Co": 0.32}], "their_moment_within_spheres_in_the_crystal_μB": [{"Fe": 1.32, "Co": 1.01}, {"Fe": 1.32, "Co": 1.01}]}, "ground_state": {"method": "r²SCAN", "program": "dft", "energy_above_hull_meV_per_atom": 44, "magnetic_order": "ferrimagnetic"}, "run_times": {"this_property": ["The learned potential PET-OMat, first guess at the structure, which DFT may not use (6 atoms): 9 s on 4 vCPUs (Intel Xeon).", "The learned potential PET-OMat, screening and relaxations of candidate slabs, 2 runs (at most 96 atoms): 59 s (1 face) and 1.8 min (12 faces) on 16 vCPUs (AMD EPYC).", "r²SCAN relaxation in a fixed cell, 2 runs (spin-polarised, cell with vacuum): 21 s (12 atoms, 81 k-points, 5 steps) and 5.9 min (36 atoms, 27 k-points, 6 steps) on 16 vCPUs (Intel Xeon).", "r²SCAN single point, 4 runs (spin-polarised): from 24 s (6 atoms, 1,960 k-points) to 4.8 min (36 atoms, 56 k-points, cell with vacuum) on 16 vCPUs (Intel Xeon), summing to 7.2 min.", "Together these used 4.3 vCPU-hours.", "These runs were for 2 cuts of its faces together."]}}